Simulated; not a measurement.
{"material": "amorphous B₀.₇Sc₀.₃O₀.₉₁N₀.₃₉ on GaN", "family": "amorphous insulators on GaN and silicon carbide", "design": {"channel": "GaN", "host": "B", "guest": "Sc", "share": 0.3, "nitrogen": 0.3}, "what": "one periodic stack of amorphous B₀.₇Sc₀.₃O₀.₉₁N₀.₃₉ and GaN(0001), with two interfaces", "formula": "Ga120Sc18B42H18N146O60", "method": "Quenched from the melt with the learned potential PET-MAD, and partly relaxed in r²SCAN with the channel's inner planes held. The barriers use this stack's line-up, HSE06 edges for the channel, and dielectric-dependent PBE0 edges for the vibrating glass. The channel is two mirrored halves, whose backs are capped with hydrogen and face each other across a gap.", "check_against_measurements": {"summary": "Barriers for holes were compared with 18 photoemission values from three groups, mostly of simple oxides on GaN. A change of insulator within one group's values was 0.63 eV off, against 1.03 eV for predicting no change, but among the metal oxides alone it was hardly better than predicting no change. Barriers for electrons failed the same check (1.6 eV off, no better than no change), and oxynitrides, the interface's own dipole and the other properties are unchecked.", "properties": {"barrier for holes": {"bar": "missed, with an error in a change of 0.63 eV, where 0.5 was allowed and predicting no change gives 1.03", "least_change_taken_as_resolved": "0.65 eV"}}, "failed": {"barrier for electrons": "an error in a change of 1.63 eV, against a bar of 0.50 and 1.60 for predicting no change"}}, "known_limit": "Against 12 measured cases on GaN and SiC, ten of this method's conduction edges were within about 0.8 eV, as often high as low. MgO's was about 3 eV too low, and that of an oxide of Al and Ti 1.5 eV too high. So a change in the barrier for electrons between insulators was no better than predicting none.", "caveats": ["By our own rule, a cell is partly crystallised if its cations' strongest Bragg peak is over half a perfect crystal's. Glassy ones have 0.15 to 0.4 of it, and some lie between.", "The hybrid's gaps of these glasses can miss those of real films by about 2 eV either way. Silica's is 9.9 eV against a measured 8.9 (Afanas'ev and Stesmans, 2000), and MgO's barriers on GaN are 2.3 eV for holes and 0.1 for electrons, against a measured 1.2 and 2.8 (Supardan and colleagues, 2019)."], "quench_ps": 13.8, "partly_crystallised": false, "strongest_bragg_peak_of_the_cations": 0.127, "barriers_ev": {"electrons": 3.196, "holes": -0.161}, "r2scan_gap_at_one_k_point_ev": 1.267, "largest_force_left_ev_angstrom": 0.214, "structure_from_learned_potential": {"lattice_angstrom": [[9.567, 5.524, 0.0], [-9.567, 5.524, 0.0], [0.0, 0.0, 46.916]], "sites_fractional": [["Ga", 0.0026, 0.4959, 0.5958], ["Ga", 0.1661, 0.8311, 0.5966], ["Ga", 0.9923, 0.9967, 0.5999], ["Ga", 0.1594, 0.3326, 0.5976], ["Ga", 0.3321, 0.6635, 0.5897], ["Ga", 0.3261, 0.1687, 0.5973], ["Ga", 0.5021, 0.5088, 0.602], ["Ga", 0.6669, 0.831, 0.5955], ["Ga", 0.4889, 0.9927, 0.6005], ["Ga", 0.67, 0.3462, 0.5963], ["Ga", 0.8279, 0.6547, 0.5967], ["Ga", 0.8324, 0.1645, 0.5982], ["N", 0.1679, 0.6679, 0.5821], ["N", 0.3301, 0.0009, 0.5849], ["N", 0.1569, 0.164, 0.5846], ["N", 0.3338, 0.4972, 0.5838], ["N", 0.4982, 0.8348, 0.5837], ["N", 0.4982, 0.3387, 0.5864], ["N", 0.6666, 0.6633, 0.5837], ["N", 0.83, 0.9978, 0.5835], ["N", 0.6592, 0.166, 0.5887], ["N", 0.8387, 0.4968, 0.5814], ["N", 0.9968, 0.8277, 0.586], ["N", 0.9938, 0.3281, 0.5826], ["Ga", 0.1653, 0.6667, 0.5408], ["Ga", 0.3333, 0.0002, 0.5428], ["Ga", 0.1643, 0.1659, 0.5429], ["Ga", 0.3338, 0.4974, 0.5419], ["Ga", 0.5014, 0.8354, 0.5416], ["Ga", 0.4995, 0.3347, 0.5433], ["Ga", 0.6661, 0.6654, 0.5424], ["Ga", 0.8341, 0.0002, 0.5424], ["Ga", 0.6662, 0.1664, 0.5436], ["Ga", 0.8344, 0.4999, 0.541], ["Ga", 0.9992, 0.8329, 0.5431], ["Ga", 0.9993, 0.3324, 0.542], ["N", 0.0, 0.5, 0.529], ["N", 0.1667, 0.8333, 0.529], ["N", 0.0, 0.0, 0.529], ["N", 0.1667, 0.3333, 0.529], ["N", 0.3333, 0.6667, 0.529], ["N", 0.3333, 0.1667, 0.529], ["N", 0.5, 0.5, 0.529], ["N", 0.6667, 0.8333, 0.529], ["N", 0.5, 0.0, 0.529], ["N", 0.6667, 0.3333, 0.529], ["N", 0.8333, 0.6667, 0.529], ["N", 0.8333, 0.1667, 0.529], ["Ga", 0.0, 0.5, 0.4873], ["Ga", 0.1667, 0.8333, 0.4873], ["Ga", 0.0, 0.0, 0.4873], ["Ga", 0.1667, 0.3333, 0.4873], ["Ga", 0.3333, 0.6667, 0.4873], ["Ga", 0.3333, 0.1667, 0.4873], ["Ga", 0.5, 0.5, 0.4873], ["Ga", 0.6667, 0.8333, 0.4873], ["Ga", 0.5, 0.0, 0.4873], ["Ga", 0.6667, 0.3333, 0.4873], ["Ga", 0.8333, 0.6667, 0.4873], ["Ga", 0.8333, 0.1667, 0.4873], ["N", 0.1667, 0.6667, 0.4737], ["N", 0.3333, 1.0, 0.4737], ["N", 0.1667, 0.1667, 0.4737], ["N", 0.3333, 0.5, 0.4737], ["N", 0.5, 0.8333, 0.4737], ["N", 0.5, 0.3333, 0.4737], ["N", 0.6667, 0.6667, 0.4737], ["N", 0.8333, 1.0, 0.4737], ["N", 0.6667, 0.1667, 0.4737], ["N", 0.8333, 0.5, 0.4737], ["N", 0.0, 0.8333, 0.4737], ["N", 1.0, 0.3333, 0.4737], ["Ga", 0.1667, 0.6667, 0.432], ["Ga", 0.3333, 1.0, 0.432], ["Ga", 0.1667, 0.1667, 0.432], ["Ga", 0.3333, 0.5, 0.432], ["Ga", 0.5, 0.8333, 0.432], ["Ga", 0.5, 0.3333, 0.432], ["Ga", 0.6667, 0.6667, 0.432], ["Ga", 0.8333, 1.0, 0.432], ["Ga", 0.6667, 0.1667, 0.432], ["Ga", 0.8333, 0.5, 0.432], ["Ga", 0.0, 0.8333, 0.432], ["Ga", 1.0, 0.3333, 0.432], ["N", 0.0, 0.5, 0.4183], ["N", 0.1667, 0.8333, 0.4183], ["N", 0.0, 0.0, 0.4183], ["N", 0.1667, 0.3333, 0.4183], ["N", 0.3333, 0.6667, 0.4183], ["N", 0.3333, 0.1667, 0.4183], ["N", 0.5, 0.5, 0.4183], ["N", 0.6667, 0.8333, 0.4183], ["N", 0.5, 0.0, 0.4183], ["N", 0.6667, 0.3333, 0.4183], ["N", 0.8333, 0.6667, 0.4183], ["N", 0.8333, 0.1667, 0.4183], ["Ga", 0.0, 0.5, 0.3766], ["Ga", 0.1667, 0.8333, 0.3766], ["Ga", 0.0, 0.0, 0.3766], ["Ga", 0.1667, 0.3333, 0.3766], ["Ga", 0.3333, 0.6667, 0.3766], ["Ga", 0.3333, 0.1667, 0.3766], ["Ga", 0.5, 0.5, 0.3766], ["Ga", 0.6667, 0.8333, 0.3766], ["Ga", 0.5, 0.0, 0.3766], ["Ga", 0.6667, 0.3333, 0.3766], ["Ga", 0.8333, 0.6667, 0.3766], ["Ga", 0.8333, 0.1667, 0.3766], ["N", 0.1667, 0.6667, 0.363], ["N", 0.3333, 1.0, 0.363], ["N", 0.1667, 0.1667, 0.363], ["N", 0.3333, 0.5, 0.363], ["N", 0.5, 0.8333, 0.363], ["N", 0.5, 0.3333, 0.363], ["N", 0.6667, 0.6667, 0.363], ["N", 0.8333, 1.0, 0.363], ["N", 0.6667, 0.1667, 0.363], ["N", 0.8333, 0.5, 0.363], ["N", 0.0, 0.8333, 0.363], ["N", 1.0, 0.3333, 0.363], ["H", 0.3333, 1.0, 0.3412], ["H", 0.1667, 0.1667, 0.3412], ["H", 0.3333, 0.5, 0.3412], ["H", 0.5, 0.8333, 0.3412], ["H", 0.6667, 0.6667, 0.3412], ["H", 0.6667, 0.1667, 0.3412], ["H", 0.8333, 0.5, 0.3412], ["H", 0.0, 0.8333, 0.3412], ["H", 1.0, 0.3333, 0.3412], ["Ga", 0.0033, 0.4998, 0.0016], ["Ga", 0.1652, 0.8339, 0.9993], ["Ga", 0.0017, 0.0027, 0.9991], ["Ga", 0.1648, 0.3358, 0.0016], ["Ga", 0.3338, 0.67, 0.0006], ["Ga", 0.3374, 0.1756, 0.0027], ["Ga", 0.4876, 0.4803, 0.0009], ["Ga", 0.6674, 0.8276, 0.9981], ["Ga", 0.5205, 0.999, 0.9954], ["Ga", 0.6686, 0.3334, 0.0012], ["Ga", 0.8299, 0.6669, 0.0019], ["Ga", 0.8359, 0.1726, 0.0004], ["N", 0.1668, 0.6702, 0.015], ["N", 0.3408, 0.0023, 0.0086], ["N", 0.1667, 0.1674, 0.0142], ["N", 0.3333, 0.502, 0.0133], ["N", 0.5035, 0.8316, 0.013], ["N", 0.5055, 0.3311, 0.0172], ["N", 0.6568, 0.6558, 0.0132], ["N", 0.8337, 0.0003, 0.0124], ["N", 0.6655, 0.1674, 0.0143], ["N", 0.8359, 0.5012, 0.0128], ["N", 0.0005, 0.8355, 0.0133], ["N", 0.0033, 0.3365, 0.0154], ["Ga", 0.1668, 0.6672, 0.0559], ["Ga", 0.3356, 0.9999, 0.054], ["Ga", 0.166, 0.1663, 0.0558], ["Ga", 0.3337, 0.5009, 0.0555], ["Ga", 0.5011, 0.8339, 0.0547], ["Ga", 0.5014, 0.3337, 0.0573], ["Ga", 0.6646, 0.6656, 0.0551], ["Ga", 0.8332, 1.0, 0.0545], ["Ga", 0.6658, 0.1661, 0.0553], ["Ga", 0.8336, 0.4997, 0.0554], ["Ga", 0.0009, 0.8343, 0.0553], ["Ga", 0.0002, 0.3334, 0.0562], ["N", 0.0, 0.5, 0.069], ["N", 0.1667, 0.8333, 0.069], ["N", 0.0, 0.0, 0.069], ["N", 0.1667, 0.3333, 0.069], ["N", 0.3333, 0.6667, 0.069], ["N", 0.3333, 0.1667, 0.069], ["N", 0.5, 0.5, 0.069], ["N", 0.6667, 0.8333, 0.069], ["N", 0.5, 0.0, 0.069], ["N", 0.6667, 0.3333, 0.069], ["N", 0.8333, 0.6667, 0.069], ["N", 0.8333, 0.1667, 0.069], ["Ga", 0.0, 0.5, 0.1107], ["Ga", 0.1667, 0.8333, 0.1107], ["Ga", 0.0, 0.0, 0.1107], ["Ga", 0.1667, 0.3333, 0.1107], ["Ga", 0.3333, 0.6667, 0.1107], ["Ga", 0.3333, 0.1667, 0.1107], ["Ga", 0.5, 0.5, 0.1107], ["Ga", 0.6667, 0.8333, 0.1107], ["Ga", 0.5, 0.0, 0.1107], ["Ga", 0.6667, 0.3333, 0.1107], ["Ga", 0.8333, 0.6667, 0.1107], ["Ga", 0.8333, 0.1667, 0.1107], ["N", 0.1667, 0.6667, 0.1244], ["N", 0.3333, 1.0, 0.1244], ["N", 0.1667, 0.1667, 0.1244], ["N", 0.3333, 0.5, 0.1244], ["N", 0.5, 0.8333, 0.1244], ["N", 0.5, 0.3333, 0.1244], ["N", 0.6667, 0.6667, 0.1244], ["N", 0.8333, 1.0, 0.1244], ["N", 0.6667, 0.1667, 0.1244], ["N", 0.8333, 0.5, 0.1244], ["N", 0.0, 0.8333, 0.1244], ["N", 1.0, 0.3333, 0.1244], ["Ga", 0.1667, 0.6667, 0.1661], ["Ga", 0.3333, 1.0, 0.1661], ["Ga", 0.1667, 0.1667, 0.1661], ["Ga", 0.3333, 0.5, 0.1661], ["Ga", 0.5, 0.8333, 0.1661], ["Ga", 0.5, 0.3333, 0.1661], ["Ga", 0.6667, 0.6667, 0.1661], ["Ga", 0.8333, 1.0, 0.1661], ["Ga", 0.6667, 0.1667, 0.1661], ["Ga", 0.8333, 0.5, 0.1661], ["Ga", 0.0, 0.8333, 0.1661], ["Ga", 1.0, 0.3333, 0.1661], ["N", 0.0, 0.5, 0.1797], ["N", 0.1667, 0.8333, 0.1797], ["N", 0.0, 0.0, 0.1797], ["N", 0.1667, 0.3333, 0.1797], ["N", 0.3333, 0.6667, 0.1797], ["N", 0.3333, 0.1667, 0.1797], ["N", 0.5, 0.5, 0.1797], ["N", 0.6667, 0.8333, 0.1797], ["N", 0.5, 0.0, 0.1797], ["N", 0.6667, 0.3333, 0.1797], ["N", 0.8333, 0.6667, 0.1797], ["N", 0.8333, 0.1667, 0.1797], ["Ga", 0.0, 0.5, 0.2214], ["Ga", 0.1667, 0.8333, 0.2214], ["Ga", 0.0, 0.0, 0.2214], ["Ga", 0.1667, 0.3333, 0.2214], ["Ga", 0.3333, 0.6667, 0.2214], ["Ga", 0.3333, 0.1667, 0.2214], ["Ga", 0.5, 0.5, 0.2214], ["Ga", 0.6667, 0.8333, 0.2214], ["Ga", 0.5, 0.0, 0.2214], ["Ga", 0.6667, 0.3333, 0.2214], ["Ga", 0.8333, 0.6667, 0.2214], ["Ga", 0.8333, 0.1667, 0.2214], ["N", 0.1667, 0.6667, 0.2351], ["N", 0.3333, 1.0, 0.2351], ["N", 0.1667, 0.1667, 0.2351], ["N", 0.3333, 0.5, 0.2351], ["N", 0.5, 0.8333, 0.2351], ["N", 0.5, 0.3333, 0.2351], ["N", 0.6667, 0.6667, 0.2351], ["N", 0.8333, 1.0, 0.2351], ["N", 0.6667, 0.1667, 0.2351], ["N", 0.8333, 0.5, 0.2351], ["N", 0.0, 0.8333, 0.2351], ["N", 1.0, 0.3333, 0.2351], ["H", 0.3333, 1.0, 0.2568], ["H", 0.1667, 0.1667, 0.2568], ["H", 0.3333, 0.5, 0.2568], ["H", 0.5, 0.8333, 0.2568], ["H", 0.6667, 0.6667, 0.2568], ["H", 0.6667, 0.1667, 0.2568], ["H", 0.8333, 0.5, 0.2568], ["H", 0.0, 0.8333, 0.2568], ["H", 1.0, 0.3333, 0.2568], ["O", 0.2561, 0.6935, 0.7951], ["B", 0.437, 0.1254, 0.6963], ["B", 0.0642, 0.6567, 0.837], ["B", 0.8737, 0.0498, 0.7745], ["O", 0.905, 0.8696, 0.8577], ["N", 0.2028, 0.9951, 0.7386], ["Sc", 0.8841, 0.1387, 0.8337], ["B", 0.5469, 0.9262, 0.7521], ["B", 0.5908, 0.3509, 0.6775], ["N", 0.605, 0.9629, 0.782], ["O", 0.0393, 0.0837, 0.8214], ["N", 0.0439, 0.5407, 0.8548], ["O", 0.409, 0.4605, 0.6892], ["O", 0.7241, 0.4632, 0.6776], ["B", 0.653, 0.4448, 0.831], ["B", 0.9812, 0.3965, 0.8446], ["B", 0.0504, 0.6426, 0.6463], ["O", 0.6763, 0.9408, 0.9149], ["N", 0.3876, 0.3234, 0.9676], ["B", 0.4995, 0.6643, 0.869], ["Sc", 0.9523, 0.6844, 0.9292], ["O", 0.414, 0.9048, 0.7534], ["B", 0.3576, 0.1978, 0.6573], ["N", 0.0885, 0.8427, 0.6981], ["N", 0.4847, 0.3362, 0.6573], ["N", 0.6812, 0.814, 0.9575], ["Sc", 0.3822, 0.9095, 0.797], ["O", 0.2228, 0.1824, 0.8677], ["B", 0.2775, 0.3213, 0.7694], ["B", 0.4832, 0.285, 0.9547], ["O", 0.3305, 0.4314, 0.8276], ["B", 0.8754, 0.6016, 0.8043], ["Sc", 0.5743, 0.3303, 0.778], ["B", 0.557, 0.4831, 0.8715], ["O", 0.1785, 0.9342, 0.8894], ["B", 0.7636, 0.7547, 0.9468], ["B", 0.1054, 0.4465, 0.6486], ["N", 0.2785, 0.6348, 0.7293], ["O", 0.9794, 0.0504, 0.9124], ["Sc", 0.745, 0.7542, 0.832], ["O", 0.167, 0.3282, 0.9618], ["O", 0.8264, 0.9909, 0.6737], ["O", 0.7861, 0.0729, 0.8747], ["N", 0.1876, 0.0412, 0.7889], ["B", 0.5557, 0.7061, 0.6499], ["O", 0.8557, 0.7257, 0.7399], ["O", 0.631, 0.7666, 0.868], ["B", 0.2539, 0.2825, 0.9534], ["O", 0.559, 0.2541, 0.6988], ["N", 0.6506, 0.4782, 0.7498], ["O", 0.6196, 0.9244, 0.7287], ["Sc", 0.3158, 0.593, 0.689], ["N", 0.6767, 0.2226, 0.7891], ["Sc", 0.4741, 0.4544, 0.7308], ["B", 0.7973, 0.0857, 0.6582], ["N", 0.3532, 0.2547, 0.7584], ["B", 0.1849, 0.8169, 0.8771], ["O", 0.3019, 0.6975, 0.9627], ["Sc", 0.3217, 0.1326, 0.8978], ["Sc", 0.1069, 0.9745, 0.8502], ["O", 0.1763, 0.7793, 0.6372], ["Sc", 0.0148, 0.8491, 0.7676], ["B", 0.7131, 0.118, 0.7847], ["O", 0.8735, 0.1506, 0.6351], ["O", 0.643, 0.8168, 0.6336], ["O", 0.4638, 0.5318, 0.88], ["B", 0.3063, 0.8327, 0.6513], ["O", 0.1599, 0.3763, 0.6346], ["N", 0.6506, 0.5476, 0.8479], ["O", 0.6311, 0.6625, 0.7266], ["O", 0.2056, 0.1811, 0.9318], ["O", 0.6896, 0.0975, 0.6682], ["O", 0.7469, 0.5268, 0.6286], ["B", 0.1264, 0.6773, 0.7868], ["O", 0.8623, 0.8053, 0.6793], ["Sc", 0.3648, 0.5874, 0.8064], ["N", 0.4954, 0.5601, 0.6409], ["O", 0.1002, 0.4742, 0.9009], ["O", 0.5663, 0.7299, 0.8005], ["O", 0.0081, 0.004, 0.7157], ["B", 0.3869, 0.8038, 0.8566], ["O", 0.5228, 0.7387, 0.6761], ["N", 0.0144, 0.6194, 0.8063], ["N", 0.5355, 0.3548, 0.8837], ["O", 0.0526, 0.5352, 0.9615], ["B", 0.1702, 0.6709, 0.9598], ["O", 0.8487, 0.4828, 0.921], ["O", 0.3212, 0.8238, 0.8784], ["O", 0.4323, 0.0086, 0.7054], ["B", 0.6339, 0.8741, 0.8011], ["O", 0.0889, 0.6884, 0.8962], ["Sc", 0.5448, 0.9315, 0.6863], ["O", 0.2767, 0.1422, 0.6345], ["O", 0.3895, 0.6729, 0.8567], ["B", 0.9739, 0.7716, 0.6802], ["O", 0.4449, 0.8839, 0.8333], ["B", 0.5115, 0.2538, 0.861], ["B", 0.7291, 0.0737, 0.9003], ["B", 0.7252, 0.1451, 0.948], ["B", 0.1329, 0.1273, 0.7997], ["Sc", 0.9534, 0.3743, 0.9315], ["B", 0.7185, 0.62, 0.74], ["B", 0.0583, 0.0741, 0.9353], ["O", 0.8069, 0.7545, 0.9189], ["Sc", 0.655, 0.3207, 0.9162], ["B", 0.8015, 0.5463, 0.6555], ["N", 0.0382, 0.5178, 0.6348], ["N", 0.6138, 0.0082, 0.9593], ["Sc", 0.8174, 0.9028, 0.8913], ["O", 0.6235, 0.3512, 0.9621], ["N", 0.8584, 0.3155, 0.8284], ["O", 0.1212, 0.7398, 0.762], ["N", 0.7536, 0.4624, 0.8089], ["B", 0.7705, 0.3316, 0.8093], ["O", 0.4487, 0.1194, 0.8678], ["O", 0.7389, 0.9343, 0.8204], ["B", 0.2538, 0.0981, 0.7608], ["O", 0.8781, 0.9461, 0.7643], ["Sc", 0.8038, 0.8718, 0.7191], ["O", 0.9551, 0.9391, 0.6371], ["O", 0.3267, 0.1163, 0.6812], ["N", 0.3286, 0.4702, 0.7624], ["O", 0.5483, 0.3027, 0.8327], ["N", 0.9467, 0.6577, 0.6606], ["O", 0.4276, 0.9286, 0.6386], ["B", 0.1019, 0.9584, 0.7155], ["B", 0.8854, 0.9177, 0.6613], ["N", 0.7359, 0.1861, 0.9167], ["O", 0.3086, 0.7784, 0.6773], ["Sc", 0.2401, 0.3661, 0.8636], ["O", 0.8182, 0.6852, 0.9628], ["O", 0.0474, 0.3205, 0.8517], ["O", 0.1602, 0.2508, 0.7857], ["O", 0.4514, 0.1909, 0.9333], ["Sc", 0.2459, 0.8294, 0.7229], ["B", 0.0808, 0.5648, 0.8849], ["B", 0.4591, 0.4549, 0.6624], ["N", 0.8573, 0.1522, 0.7843], ["B", 0.6489, 0.9144, 0.9447], ["O", 0.0209, 0.0022, 0.9601], ["O", 0.1302, 0.4681, 0.6769], ["N", 0.1319, 0.7968, 0.8462], ["B", 0.2909, 0.5497, 0.7466], ["N", 0.8419, 0.2397, 0.9639], ["O", 0.1311, 0.7743, 0.959], ["O", 0.862, 0.7176, 0.8008]]}, "structure_after_r2scan": {"lattice_angstrom": [[9.567, 5.524, 0.0], [-9.567, 5.524, 0.0], [0.0, 0.0, 46.916]], "sites_fractional": [["Ga", 0.0036, 0.4969, 0.5971], ["Ga", 0.1683, 0.8323, 0.5972], ["Ga", 0.9956, 0.997, 0.599], ["Ga", 0.1587, 0.3307, 0.5993], ["Ga", 0.3304, 0.6634, 0.5912], ["Ga", 0.3269, 0.1699, 0.5978], ["Ga", 0.5025, 0.5111, 0.6032], ["Ga", 0.6671, 0.8311, 0.5966], ["Ga", 0.491, 0.9941, 0.599], ["Ga", 0.6669, 0.3376, 0.5936], ["Ga", 0.8289, 0.6585, 0.5988], ["Ga", 0.831, 0.1621, 0.5998], ["N", 0.1673, 0.6687, 0.5819], ["N", 0.3296, 0.003, 0.5845], ["N", 0.1587, 0.1651, 0.5844], ["N", 0.3314, 0.496, 0.5847], ["N", 0.4986, 0.8328, 0.5836], ["N", 0.4996, 0.3404, 0.5862], ["N", 0.667, 0.6637, 0.5841], ["N", 0.8313, 0.9984, 0.584], ["N", 0.6601, 0.1635, 0.5863], ["N", 0.8369, 0.4976, 0.5831], ["N", 0.998, 0.8275, 0.5857], ["N", 0.992, 0.327, 0.5836], ["Ga", 0.1657, 0.667, 0.5412], ["Ga", 0.3327, 0.0004, 0.5429], ["Ga", 0.1645, 0.1664, 0.5432], ["Ga", 0.3332, 0.4973, 0.5428], ["Ga", 0.5012, 0.8344, 0.542], ["Ga", 0.499, 0.3352, 0.5433], ["Ga", 0.6663, 0.6654, 0.5431], ["Ga", 0.8339, 0.0004, 0.543], ["Ga", 0.6665, 0.1655, 0.5433], ["Ga", 0.835, 0.5008, 0.542], ["Ga", 0.9992, 0.8324, 0.5435], ["Ga", 0.9989, 0.3321, 0.5429], ["N", 0.0, 0.5, 0.529], ["N", 0.1667, 0.8333, 0.529], ["N", 0.0, 0.0, 0.529], ["N", 0.1667, 0.3333, 0.529], ["N", 0.3333, 0.6667, 0.529], ["N", 0.3333, 0.1667, 0.529], ["N", 0.5, 0.5, 0.529], ["N", 0.6667, 0.8333, 0.529], ["N", 0.5, 0.0, 0.529], ["N", 0.6667, 0.3333, 0.529], ["N", 0.8333, 0.6667, 0.529], ["N", 0.8333, 0.1667, 0.529], ["Ga", 0.0, 0.5, 0.4873], ["Ga", 0.1667, 0.8333, 0.4873], ["Ga", 0.0, 0.0, 0.4873], ["Ga", 0.1667, 0.3333, 0.4873], ["Ga", 0.3333, 0.6667, 0.4873], ["Ga", 0.3333, 0.1667, 0.4873], ["Ga", 0.5, 0.5, 0.4873], ["Ga", 0.6667, 0.8333, 0.4873], ["Ga", 0.5, 0.0, 0.4873], ["Ga", 0.6667, 0.3333, 0.4873], ["Ga", 0.8333, 0.6667, 0.4873], ["Ga", 0.8333, 0.1667, 0.4873], ["N", 0.1667, 0.6667, 0.4737], ["N", 0.3333, 1.0, 0.4737], ["N", 0.1667, 0.1667, 0.4737], ["N", 0.3333, 0.5, 0.4737], ["N", 0.5, 0.8333, 0.4737], ["N", 0.5, 0.3333, 0.4737], ["N", 0.6667, 0.6667, 0.4737], ["N", 0.8333, 1.0, 0.4737], ["N", 0.6667, 0.1667, 0.4737], ["N", 0.8333, 0.5, 0.4737], ["N", 0.0, 0.8333, 0.4737], ["N", 1.0, 0.3333, 0.4737], ["Ga", 0.1667, 0.6667, 0.432], ["Ga", 0.3333, 1.0, 0.432], ["Ga", 0.1667, 0.1667, 0.432], ["Ga", 0.3333, 0.5, 0.432], ["Ga", 0.5, 0.8333, 0.432], ["Ga", 0.5, 0.3333, 0.432], ["Ga", 0.6667, 0.6667, 0.432], ["Ga", 0.8333, 1.0, 0.432], ["Ga", 0.6667, 0.1667, 0.432], ["Ga", 0.8333, 0.5, 0.432], ["Ga", 0.0, 0.8333, 0.432], ["Ga", 1.0, 0.3333, 0.432], ["N", 0.0, 0.5, 0.4183], ["N", 0.1667, 0.8333, 0.4183], ["N", 0.0, 0.0, 0.4183], ["N", 0.1667, 0.3333, 0.4183], ["N", 0.3333, 0.6667, 0.4183], ["N", 0.3333, 0.1667, 0.4183], ["N", 0.5, 0.5, 0.4183], ["N", 0.6667, 0.8333, 0.4183], ["N", 0.5, 0.0, 0.4183], ["N", 0.6667, 0.3333, 0.4183], ["N", 0.8333, 0.6667, 0.4183], ["N", 0.8333, 0.1667, 0.4183], ["Ga", 0.0, 0.5, 0.3766], ["Ga", 0.1667, 0.8333, 0.3766], ["Ga", 0.0, 0.0, 0.3766], ["Ga", 0.1667, 0.3333, 0.3766], ["Ga", 0.3333, 0.6667, 0.3766], ["Ga", 0.3333, 0.1667, 0.3766], ["Ga", 0.5, 0.5, 0.3766], ["Ga", 0.6667, 0.8333, 0.3766], ["Ga", 0.5, 0.0, 0.3766], ["Ga", 0.6667, 0.3333, 0.3766], ["Ga", 0.8333, 0.6667, 0.3766], ["Ga", 0.8333, 0.1667, 0.3766], ["N", 0.1667, 0.6667, 0.363], ["N", 0.3333, 1.0, 0.363], ["N", 0.1667, 0.1667, 0.363], ["N", 0.3333, 0.5, 0.363], ["N", 0.5, 0.8333, 0.363], ["N", 0.5, 0.3333, 0.363], ["N", 0.6667, 0.6667, 0.363], ["N", 0.8333, 1.0, 0.363], ["N", 0.6667, 0.1667, 0.363], ["N", 0.8333, 0.5, 0.363], ["N", 0.0, 0.8333, 0.363], ["N", 1.0, 0.3333, 0.363], ["H", 0.3333, 1.0, 0.3412], ["H", 0.1667, 0.1667, 0.3412], ["H", 0.3333, 0.5, 0.3412], ["H", 0.5, 0.8333, 0.3412], ["H", 0.6667, 0.6667, 0.3412], ["H", 0.6667, 0.1667, 0.3412], ["H", 0.8333, 0.5, 0.3412], ["H", 0.0, 0.8333, 0.3412], ["H", 1.0, 0.3333, 0.3412], ["Ga", 0.003, 0.5012, 0.0013], ["Ga", 0.1657, 0.8356, 0.9991], ["Ga", 0.0038, 0.0045, 0.9993], ["Ga", 0.1664, 0.3376, 0.0017], ["Ga", 0.3336, 0.6714, 0.0005], ["Ga", 0.3424, 0.1806, 0.0022], ["Ga", 0.4897, 0.4829, 0.0009], ["Ga", 0.6684, 0.8294, 0.9983], ["Ga", 0.5222, 0.0018, 0.9955], ["Ga", 0.669, 0.3332, 0.0021], ["Ga", 0.8303, 0.6677, 0.0016], ["Ga", 0.8367, 0.1738, 0.9993], ["N", 0.167, 0.6715, 0.015], ["N", 0.3419, 0.0048, 0.0086], ["N", 0.1701, 0.1699, 0.0141], ["N", 0.3348, 0.5042, 0.0135], ["N", 0.5039, 0.833, 0.013], ["N", 0.507, 0.3341, 0.0178], ["N", 0.6584, 0.6579, 0.0134], ["N", 0.8357, 0.0025, 0.0124], ["N", 0.6682, 0.168, 0.0148], ["N", 0.837, 0.5031, 0.0132], ["N", 0.0011, 0.8365, 0.0134], ["N", 0.0041, 0.338, 0.015], ["Ga", 0.1667, 0.6672, 0.0557], ["Ga", 0.3359, 0.0005, 0.0537], ["Ga", 0.1665, 0.1666, 0.0556], ["Ga", 0.3339, 0.5012, 0.0553], ["Ga", 0.501, 0.8339, 0.0546], ["Ga", 0.5012, 0.3338, 0.0575], ["Ga", 0.6647, 0.6656, 0.0551], ["Ga", 0.8335, 0.0006, 0.0543], ["Ga", 0.6662, 0.1662, 0.0554], ["Ga", 0.8339, 0.5003, 0.0553], ["Ga", 0.0008, 0.8343, 0.0551], ["Ga", 0.0, 0.3335, 0.0559], ["N", 0.0, 0.5, 0.069], ["N", 0.1667, 0.8333, 0.069], ["N", 0.0, 0.0, 0.069], ["N", 0.1667, 0.3333, 0.069], ["N", 0.3333, 0.6667, 0.069], ["N", 0.3333, 0.1667, 0.069], ["N", 0.5, 0.5, 0.069], ["N", 0.6667, 0.8333, 0.069], ["N", 0.5, 0.0, 0.069], ["N", 0.6667, 0.3333, 0.069], ["N", 0.8333, 0.6667, 0.069], ["N", 0.8333, 0.1667, 0.069], ["Ga", 0.0, 0.5, 0.1107], ["Ga", 0.1667, 0.8333, 0.1107], ["Ga", 0.0, 0.0, 0.1107], ["Ga", 0.1667, 0.3333, 0.1107], ["Ga", 0.3333, 0.6667, 0.1107], ["Ga", 0.3333, 0.1667, 0.1107], ["Ga", 0.5, 0.5, 0.1107], ["Ga", 0.6667, 0.8333, 0.1107], ["Ga", 0.5, 0.0, 0.1107], ["Ga", 0.6667, 0.3333, 0.1107], ["Ga", 0.8333, 0.6667, 0.1107], ["Ga", 0.8333, 0.1667, 0.1107], ["N", 0.1667, 0.6667, 0.1244], ["N", 0.3333, 1.0, 0.1244], ["N", 0.1667, 0.1667, 0.1244], ["N", 0.3333, 0.5, 0.1244], ["N", 0.5, 0.8333, 0.1244], ["N", 0.5, 0.3333, 0.1244], ["N", 0.6667, 0.6667, 0.1244], ["N", 0.8333, 1.0, 0.1244], ["N", 0.6667, 0.1667, 0.1244], ["N", 0.8333, 0.5, 0.1244], ["N", 0.0, 0.8333, 0.1244], ["N", 1.0, 0.3333, 0.1244], ["Ga", 0.1667, 0.6667, 0.1661], ["Ga", 0.3333, 1.0, 0.1661], ["Ga", 0.1667, 0.1667, 0.1661], ["Ga", 0.3333, 0.5, 0.1661], ["Ga", 0.5, 0.8333, 0.1661], ["Ga", 0.5, 0.3333, 0.1661], ["Ga", 0.6667, 0.6667, 0.1661], ["Ga", 0.8333, 1.0, 0.1661], ["Ga", 0.6667, 0.1667, 0.1661], ["Ga", 0.8333, 0.5, 0.1661], ["Ga", 0.0, 0.8333, 0.1661], ["Ga", 1.0, 0.3333, 0.1661], ["N", 0.0, 0.5, 0.1797], ["N", 0.1667, 0.8333, 0.1797], ["N", 0.0, 0.0, 0.1797], ["N", 0.1667, 0.3333, 0.1797], ["N", 0.3333, 0.6667, 0.1797], ["N", 0.3333, 0.1667, 0.1797], ["N", 0.5, 0.5, 0.1797], ["N", 0.6667, 0.8333, 0.1797], ["N", 0.5, 0.0, 0.1797], ["N", 0.6667, 0.3333, 0.1797], ["N", 0.8333, 0.6667, 0.1797], ["N", 0.8333, 0.1667, 0.1797], ["Ga", 0.0, 0.5, 0.2214], ["Ga", 0.1667, 0.8333, 0.2214], ["Ga", 0.0, 0.0, 0.2214], ["Ga", 0.1667, 0.3333, 0.2214], ["Ga", 0.3333, 0.6667, 0.2214], ["Ga", 0.3333, 0.1667, 0.2214], ["Ga", 0.5, 0.5, 0.2214], ["Ga", 0.6667, 0.8333, 0.2214], ["Ga", 0.5, 0.0, 0.2214], ["Ga", 0.6667, 0.3333, 0.2214], ["Ga", 0.8333, 0.6667, 0.2214], ["Ga", 0.8333, 0.1667, 0.2214], ["N", 0.1667, 0.6667, 0.2351], ["N", 0.3333, 1.0, 0.2351], ["N", 0.1667, 0.1667, 0.2351], ["N", 0.3333, 0.5, 0.2351], ["N", 0.5, 0.8333, 0.2351], ["N", 0.5, 0.3333, 0.2351], ["N", 0.6667, 0.6667, 0.2351], ["N", 0.8333, 1.0, 0.2351], ["N", 0.6667, 0.1667, 0.2351], ["N", 0.8333, 0.5, 0.2351], ["N", 0.0, 0.8333, 0.2351], ["N", 1.0, 0.3333, 0.2351], ["H", 0.3333, 1.0, 0.2568], ["H", 0.1667, 0.1667, 0.2568], ["H", 0.3333, 0.5, 0.2568], ["H", 0.5, 0.8333, 0.2568], ["H", 0.6667, 0.6667, 0.2568], ["H", 0.6667, 0.1667, 0.2568], ["H", 0.8333, 0.5, 0.2568], ["H", 0.0, 0.8333, 0.2568], ["H", 1.0, 0.3333, 0.2568], ["O", 0.2596, 0.7144, 0.7951], ["B", 0.4669, 0.131, 0.6953], ["B", 0.079, 0.6796, 0.8374], ["B", 0.8748, 0.0629, 0.7739], ["O", 0.9267, 0.8855, 0.8582], ["N", 0.2097, 0.0212, 0.7412], ["Sc", 0.8909, 0.1608, 0.8347], ["B", 0.5245, 0.9515, 0.7656], ["B", 0.6123, 0.3688, 0.6809], ["N", 0.5975, 0.9821, 0.7943], ["O", 0.0512, 0.1217, 0.8246], ["N", 0.0462, 0.5629, 0.8563], ["O", 0.4118, 0.4772, 0.6905], ["O", 0.7453, 0.4818, 0.6808], ["B", 0.6475, 0.4581, 0.8227], ["B", 0.9774, 0.4163, 0.8465], ["B", 0.0715, 0.6553, 0.6477], ["O", 0.6839, 0.9493, 0.9158], ["N", 0.4002, 0.3339, 0.9678], ["B", 0.5188, 0.6534, 0.8794], ["Sc", 0.9524, 0.6933, 0.9283], ["O", 0.4023, 0.954, 0.768], ["B", 0.3895, 0.2169, 0.6567], ["N", 0.1174, 0.8696, 0.6998], ["N", 0.5024, 0.3575, 0.6623], ["N", 0.6822, 0.8183, 0.958], ["Sc", 0.3685, 0.9241, 0.8149], ["O", 0.2209, 0.218, 0.8701], ["B", 0.2896, 0.3561, 0.7714], ["B", 0.5073, 0.3162, 0.9528], ["O", 0.3214, 0.4882, 0.8358], ["B", 0.8848, 0.6221, 0.804], ["Sc", 0.5792, 0.3329, 0.7714], ["B", 0.5487, 0.4593, 0.8655], ["O", 0.2069, 0.9696, 0.8869], ["B", 0.7687, 0.7644, 0.9471], ["B", 0.102, 0.4418, 0.65], ["N", 0.3208, 0.6829, 0.729], ["O", 0.9866, 0.0711, 0.9141], ["Sc", 0.7514, 0.7623, 0.8335], ["O", 0.1755, 0.3318, 0.9624], ["O", 0.8414, 0.9963, 0.6733], ["O", 0.787, 0.0817, 0.8757], ["N", 0.1803, 0.0705, 0.7902], ["B", 0.5605, 0.7137, 0.6512], ["O", 0.8719, 0.7481, 0.7391], ["O", 0.6466, 0.7549, 0.8721], ["B", 0.2652, 0.2897, 0.9541], ["O", 0.5827, 0.262, 0.6998], ["N", 0.6568, 0.5039, 0.748], ["O", 0.588, 0.9349, 0.7425], ["Sc", 0.3169, 0.6059, 0.6885], ["N", 0.6929, 0.246, 0.7875], ["Sc", 0.4828, 0.4938, 0.732], ["B", 0.7775, 0.0718, 0.6624], ["N", 0.3545, 0.2823, 0.759], ["B", 0.212, 0.8495, 0.8768], ["O", 0.2966, 0.6934, 0.9629], ["Sc", 0.3244, 0.1711, 0.8959], ["Sc", 0.127, 0.0055, 0.8475], ["O", 0.1912, 0.791, 0.6367], ["Sc", 0.0217, 0.8734, 0.769], ["B", 0.7134, 0.1304, 0.789], ["O", 0.8183, 0.1452, 0.6378], ["O", 0.6548, 0.8199, 0.6346], ["O", 0.4852, 0.5125, 0.8842], ["B", 0.327, 0.8514, 0.6503], ["O", 0.1345, 0.3518, 0.6364], ["N", 0.6427, 0.5432, 0.8441], ["O", 0.6494, 0.696, 0.7258], ["O", 0.216, 0.1831, 0.9337], ["O", 0.6807, 0.067, 0.6804], ["O", 0.7687, 0.5662, 0.6333], ["B", 0.1312, 0.6974, 0.7872], ["O", 0.8918, 0.8221, 0.6787], ["Sc", 0.377, 0.6307, 0.809], ["N", 0.4883, 0.5654, 0.6416], ["O", 0.1013, 0.4991, 0.903], ["O", 0.5862, 0.7505, 0.8037], ["O", 0.0331, 0.0342, 0.7127], ["B", 0.3907, 0.7791, 0.8686], ["O", 0.5323, 0.7461, 0.6775], ["N", 0.0242, 0.6432, 0.8079], ["N", 0.5154, 0.3109, 0.8691], ["O", 0.0452, 0.5379, 0.9613], ["B", 0.1673, 0.6723, 0.9593], ["O", 0.8424, 0.4904, 0.9173], ["O", 0.339, 0.8476, 0.8837], ["O", 0.4419, 0.0217, 0.7117], ["B", 0.6434, 0.8924, 0.8077], ["O", 0.0954, 0.7154, 0.8966], ["Sc", 0.5344, 0.9102, 0.7007], ["O", 0.3003, 0.1882, 0.6348], ["O", 0.4069, 0.6744, 0.8828], ["B", 0.0059, 0.792, 0.6818], ["O", 0.4189, 0.7996, 0.8402], ["B", 0.4761, 0.2377, 0.8415], ["B", 0.7278, 0.0783, 0.9009], ["B", 0.7192, 0.1515, 0.9477], ["B", 0.1389, 0.1642, 0.8017], ["Sc", 0.9427, 0.3811, 0.9306], ["B", 0.7319, 0.6462, 0.7388], ["B", 0.0644, 0.0824, 0.9363], ["O", 0.8222, 0.776, 0.9198], ["Sc", 0.6643, 0.3299, 0.9027], ["B", 0.8247, 0.5699, 0.6593], ["N", 0.0556, 0.5293, 0.6352], ["N", 0.6127, 0.012, 0.9595], ["Sc", 0.832, 0.9205, 0.8902], ["O", 0.6293, 0.3407, 0.9644], ["N", 0.8591, 0.3362, 0.8292], ["O", 0.1129, 0.7502, 0.7622], ["N", 0.7643, 0.4827, 0.8053], ["B", 0.7818, 0.3541, 0.807], ["O", 0.3945, 0.098, 0.8385], ["O", 0.7522, 0.9478, 0.8264], ["B", 0.2545, 0.1265, 0.7629], ["O", 0.8911, 0.97, 0.7616], ["Sc", 0.8372, 0.8958, 0.7171], ["O", 0.9776, 0.9592, 0.6365], ["O", 0.3769, 0.1094, 0.6732], ["N", 0.3436, 0.5076, 0.7646], ["O", 0.5261, 0.325, 0.8172], ["N", 0.9752, 0.6693, 0.6646], ["O", 0.4415, 0.9445, 0.636], ["B", 0.1239, 0.9858, 0.7158], ["B", 0.9064, 0.931, 0.6607], ["N", 0.7239, 0.1894, 0.9163], ["O", 0.3278, 0.7948, 0.6757], ["Sc", 0.2294, 0.4052, 0.8699], ["O", 0.8159, 0.6864, 0.9628], ["O", 0.0333, 0.336, 0.8573], ["O", 0.1781, 0.2941, 0.7897], ["O", 0.4879, 0.2753, 0.925], ["Sc", 0.2583, 0.8612, 0.7305], ["B", 0.0827, 0.5895, 0.8861], ["B", 0.4645, 0.4681, 0.6644], ["N", 0.8541, 0.1541, 0.7873], ["B", 0.6504, 0.9192, 0.9449], ["O", 0.0261, 0.005, 0.9606], ["O", 0.1317, 0.4686, 0.678], ["N", 0.1676, 0.8229, 0.8453], ["B", 0.3199, 0.5946, 0.748], ["N", 0.8409, 0.2419, 0.963], ["O", 0.1313, 0.7778, 0.9592], ["O", 0.8708, 0.7384, 0.8013]]}, "definitions": "The barrier for holes is the channel's valence edge less the insulator's, and that for electrons is the insulator's conduction edge less the channel's. By our own rule, the glass's valence edge passes over one filled level for every 20 anions, which in oxides usually puts it 0.2 to 0.7 eV under the highest, and with nitrogen can put it further. Its conduction edge passes over up to as many empty levels that are spread over fewer than ten atoms.", "run_times": ["r²SCAN and HSE06 on the channel's crystal (4 atoms): 11 s on 16 vCPUs (Intel Xeon).", "melt, quench and vibrations of the glass with PET-MAD, 6 runs (129 atoms): 2,625 to 3,085 s each on 4 vCPUs (AMD EPYC).", "r²SCAN relaxation of the glass in the DFT code, 6 runs (129 atoms): 164 to 560 s each on 16 vCPUs (AMD EPYC, Intel Xeon).", "levels of the glass in the DFT code, once with HSE06 and twice with dielectric-dependent PBE0, 6 runs (129 atoms): 253 to 499 s each on 16 vCPUs (AMD EPYC).", "melt and quench of the insulator on the channel with PET-MAD, 10 runs (314 atoms): 795 to 2,002 s each on 16 vCPUs (AMD EPYC, Intel Xeon).", "r²SCAN relaxation of the stack in the DFT code, 10 runs (404 atoms): 683 to 1,502 s each on 16 vCPUs (AMD EPYC, Intel Xeon)."]}